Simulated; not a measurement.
{"step": "2 NH* → NH2* + N*", "face": "Ru(10-15)", "about": "Part of a network of reactions for the thermal atomic layer deposition of Ru on itself. The slab was cut from the crystal at rev-vdW-DF2's lattice (a = 2.711, c = 4.276 Å), and is 7.2 Å thick, with its lowest 50% of atoms held. It has narrow (0001) terraces, between steps of both close-packed sorts. In rev-vdW-DF2's tests of this slab with Cl, CO and an adatom, a finer k-mesh than the energies' moved an energy of adsorption by up to 0.01 eV (0.6%), a wider cell (where the site was the same) by 0.01 eV (0.6%), and more held layers by 0.13 eV (7.0%), where the percentages are of those energies' mean size.", "method": "Plane-wave PAW DFT in our DFT code. rev-vdW-DF2 made the structures and vibrations, from starts that learned potentials proposed, and r²SCAN+rVV10, optB88-vdW and RPBE are single points on those structures. optB88-vdW is close kin to rev-vdW-DF2, so their agreement shows little, and RPBE has no dispersion, so it binds large fragments too weakly. A star marks what is adsorbed. Each fragment is alone in its cell on a clean face, where a film that grows is crowded and rough. Energies are electronic, with no zero-point energy unless they say so. The slab is Ru80, with its lowest 40 atoms held, in a cell of 1.35 nm² by 22.5 Å, with a dipole correction. Its k-mesh is 2×2 shifted for structures and 3×3 for energies, which are extrapolated from a Gaussian smearing of 0.2 eV. Each energy had a search for lower electronic states. rev-vdW-DF2's also tested for a magnet, and the other methods have spin only where it found one. Wavenumbers are with the slab held still, so by the reduced mass the stretch of a bond to one of its atoms is too low, by up to about half where that atom is much the lighter. Reactants and products are each at their lowest found, and apart, from runs that aren't among those timed here. Atoms count as bonded within 1.22 times the sum of their covalent radii plus 0.1 Å, and hollows of different stacking aren't told apart.", "search": "The learned potential PET-MAD began 18 scans and 40 guesses with the bonds half made, and refined the lowest, which it also tried at 24 other places. Another learned potential climbed from 32 copies of the lowest tops. DFT tried 2 of the lowest paths, and a lower one may exist. Moves between sites and conformers are taken to be faster than the step. One calculator jumped between all these structures, which is the likely cause of any warning on its trajectory's energy.", "known_errors": ["Against 15 barriers of small molecules on Ru, Rh, Ir and NiAl, derived from measurements (three are those of functionals that match molecular beams, one of them RPBE), the mean absolute error was 0.41 eV (46% of the mean size) in rev-vdW-DF2, 0.50 (55%) in r²SCAN+rVV10, 0.35 (39%) in optB88-vdW and 0.16 (18%) in RPBE. On average rev-vdW-DF2 put the 7 from the gas 0.56 eV (77%) too low, the 5 splittings on the surface 0.29 eV (31%) too low and the 3 recombinations 0.28 eV (22%) too high. In rev-vdW-DF2, 29 differences between them of over 0.2 eV (0.87 on average) were 58% off, and 86% had the right sign. So rev-vdW-DF2 missed our pass mark (0.2 eV and 25%, with differences under 50% off and 85% right in sign). RPBE met it. Trends between faces are barely tested. No measured case had a halogen, a precursor or a large ligand, or was on Mo or a silicide.", "A random 162 steps were searched again on PET-MAD alone, about three times as hard and from another seed. In rev-vdW-DF2 its top was over 0.1 eV lower (about 14% of a typical barrier) in 24, and that much higher in 11. Only 10 of the lower ones were converged saddles that lead to the products, and those were at most 0.5 eV lower.", "As a test of the program alone, VASP made r²SCAN+rVV10 single points on the same structures for 1099 steps of smaller fragments without spin. Its barriers differed from our DFT code's by a mean 0.004 eV (0.6% of their mean size), and by at most 0.03."], "outcome": "The top is a saddle that was converged on DFT's forces, with a negative curvature along its mode. DFT relaxations from its two sides gave the structures before and after it. Those could stop at 0.05 eV/Å, so either may be a shelf and no true minimum.", "top_above_the_reactants_eV": {"rev-vdW-DF2": 0.82, "r²SCAN+rVV10": 0.8, "optB88-vdW": 0.8, "RPBE": 0.89, "range": "0.09 eV, 11% of their mean size (0.02 eV without RPBE)"}, "reaction_energy_eV": {"rev-vdW-DF2": -0.18, "r²SCAN+rVV10": -0.25, "optB88-vdW": -0.28, "RPBE": -0.34, "range": "0.16 eV, 61% of their mean size (0.10 eV without RPBE)", "signs": "agree"}, "rates": {"about": "By transition-state theory, at kT/h over the highest in free energy of the top and the two sides, with no tunnelling, diffusion or count of equivalent paths. Where two fragments meet, a constant is per site, and is to be multiplied by both coverages. The adsorbate's atoms vibrate harmonically on a rigid slab, with imaginary modes and those under 50 cm⁻¹ raised to that, which understates the entropy of what is loosely bound.", "°C": [200, 300, 400], "forward": {"rev-vdW-DF2_zero_point_change_to_the_top_eV": -0.12, "rev-vdW-DF2_prefactor_over_the_top_at_300_°C_per_s": "6.1e+12", "log10_rate_constant_per_s": {"rev-vdW-DF2": [5.2, 6.6, 7.5], "r²SCAN+rVV10": [5.5, 6.8, 7.7], "optB88-vdW": [5.5, 6.8, 7.7], "RPBE": [4.5, 6.0, 7.0], "range": [1.0, 0.8, 0.7], "range_without_RPBE": [0.3, 0.2, 0.2]}}, "backward": {"rev-vdW-DF2_zero_point_change_to_the_top_eV": -0.16, "rev-vdW-DF2_prefactor_over_the_top_at_300_°C_per_s": "2.7e+12", "log10_rate_constant_per_s": {"rev-vdW-DF2": [3.3, 4.9, 6.1], "r²SCAN+rVV10": [2.8, 4.5, 5.7], "optB88-vdW": [2.6, 4.3, 5.5], "RPBE": [1.0, 3.0, 4.4], "range": [2.3, 1.9, 1.7], "range_without_RPBE": [0.7, 0.6, 0.6]}}}, "in_rev-vdW-DF2": {"apart": {"NH*": "N to 3 Ru", "NH2*": "N to 2 Ru", "N*": "N to 3 Ru"}, "along_the_path": {"before": {"eV_against_the_top_on_the_structures_mesh": -0.35, "parting_N3–H4_Å": 1.03, "forming_N1–H4_Å": 2.5, "bonded": "N to 2 Ru; N to 3 Ru"}, "top": {"eV_against_the_top_on_the_structures_mesh": 0.0, "parting_N3–H4_Å": 1.19, "forming_N1–H4_Å": 1.4, "bonded": "N to 2 Ru; N to 3 Ru"}, "after": {"eV_against_the_top_on_the_structures_mesh": -0.73, "parting_N3–H4_Å": 2.61, "forming_N1–H4_Å": 1.02, "bonded": "N to 2 Ru; N to 3 Ru"}}, "at_the_top": {"bonds_to_the_slab_Å": {"N1–Ru(s)": [2.02, 2.02], "N3–Ru(s)": [1.93, 2.0, 2.0]}, "own_bonds_Å": {"N1–H2": 1.03, "N3–H4": 1.19}, "bader_charge_e": -1.22, "bader_charges_e": {"N1": -1.06, "H2": 0.37, "N3": -1.0, "H4": 0.47}, "work_function_eV": {"clean": 4.87, "with_it": 4.72}, "d_band_centre_of_the_bonded_atoms_when_clean_eV": -1.45, "largest_move_of_a_slab_atom_Å": 0.14, "wavenumbers_cm-1": "1175i 310 368 418 482 560 617 695 742 1067 1465 3343", "structure_Å": "N1 0.00 0.00 1.25; H2 0.15 0.02 2.26; N3 -2.08 -0.22 -0.11; H4 -1.32 -0.14 0.80; Ru(s) 0.61 1.39 -0.08; Ru(s) 0.90 -1.22 -0.08; Ru(s) -1.73 1.22 -1.46; Ru(s) -1.43 -1.56 -1.46; Ru(s) -3.92 -0.42 -0.65"}}, "run_times": ["a search for a fragment's poses with the learned potential PET-MAD (82 atoms): 79 s on 16 vCPUs (AMD EPYC).", "a search for a step's saddles with the learned potential PET-MAD (84 atoms): 867 s on 16 vCPUs (AMD EPYC 9755).", "rev-vdW-DF2 search for a saddle and its ends in our DFT code, with the learned potential PET-MAD choosing the steps (84 atoms): 1,516 s on 16 vCPUs (AMD EPYC 9755).", "rev-vdW-DF2 relaxation of a slab in our DFT code (80 atoms): 45 s on 16 vCPUs (AMD EPYC).", "rev-vdW-DF2 single point on a slab in our DFT code, with a search for lower electronic states, 3 runs (80 to 84 atoms): 29 to 848 s each on 16 vCPUs (AMD EPYC, AMD EPYC 9755).", "r²SCAN+rVV10 single point on a slab in our DFT code, with a search for lower electronic states, 2 runs (80 to 84 atoms): 156 to 420 s each on 16 vCPUs (AMD EPYC, AMD EPYC 9755).", "optB88-vdW single point on a slab in our DFT code, with a search for lower electronic states, 2 runs (80 to 84 atoms): 54 to 141 s each on 16 vCPUs (AMD EPYC, AMD EPYC 9755).", "RPBE single point on a slab in our DFT code, with a search for lower electronic states, 2 runs (80 to 84 atoms): 37 to 99 s each on 16 vCPUs (AMD EPYC, AMD EPYC 9755).", "searches for saddles and their ends with a learned potential, and not DFT (84 atoms): 27 s on one shared H100.", "rev-vdW-DF2 force constants of an adsorbate by finite differences in our DFT code (84 atoms): 957 s on 16 vCPUs (AMD EPYC 9755)."]}